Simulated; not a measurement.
{"formula": "C6H18Cl4MnN2", "space_group": "P2_1/c", "property": "band gap", "method": {"name": "HSE06, without phonons or spin–orbit coupling", "program": "dft", "known_error": "We have no test on such salts of divalent manganese, and in our tests on ten ionic halides without moments, to which it gave 4 to 6 eV, HSE06 was 1.1 to 2.6 eV narrower than the measured band gap."}, "notes": ["Excitations within a partly filled d shell can absorb light far below this gap.", "Coordinates of k are in the reciprocal axes of the conventional cell.", "The remaining notes are on the crystal's structure and ground state.", "r²SCAN+rVV10 can choose the wrong magnetic order, or give one to a crystal that really has none."], "structure": {"cell": {"a": 13.381, "b": 7.234, "c": 7.036, "beta": 92.97}, "sites": [["N", "4e", 0.1715, 0.0171, 0.4938], ["H", "4e", 0.1134, 0.5515, 0.0542], ["H", "4e", 0.1614, 0.0088, 0.3478], ["H", "4e", 0.1679, 0.156, 0.528], ["H", "4e", 0.267, 0.7102, 0.0196], ["H", "4e", 0.2736, 0.5553, 0.2146], ["H", "4e", 0.3475, 0.028, 0.3184], ["H", "4e", 0.3532, 0.1828, 0.5115], ["H", "4e", 0.4566, 0.695, 0.0096], ["H", "4e", 0.4638, 0.5367, 0.1991], ["Mn", "2a", 0, 0, 0], ["C", "4e", 0.2693, 0.5644, 0.0596], ["C", "4e", 0.3557, 0.0359, 0.4739], ["C", "4e", 0.4556, 0.5469, 0.0434], ["Cl", "4e", 0.0192, 0.7287, 0.2308], ["Cl", "4e", 0.1842, 0.0447, 0.0311]], "relaxed_in": "r²SCAN+rVV10", "starting_structure": "a measured one from the Crystallography Open Database"}, "values": {"band_gap_eV": 5.43, "gap_type": "indirect", "valence_top_at": "zone-boundary point k = (0, 0, 0.5)", "conduction_bottom_at": "Γ", "least_direct_gap_eV": 5.54, "least_direct_gap_at": "zone-boundary point k = (0, 0.5, 0.5)"}, "ground_state": {"method": "r²SCAN+rVV10", "program": "dft", "energy_above_hull_meV_per_atom": 47, "band_gap_eV": 3.66, "magnetic_order": "antiferromagnetic"}, "run_times": {"this_property": ["HSE06 single point with band energies (62 atoms, 8 k-points, bands at 6 k-points, spin-polarised): 98 s on 16 vCPUs (AMD EPYC)."]}}